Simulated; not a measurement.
{"formula": "C5H2AgN5", "space_group": "Pna2_1", "property": "relaxed structure and formation energy", "method": {"name": "r²SCAN+rVV10", "program": "dft", "known_error": "On molecular and organic crystals with hydrogen in our tests, none with a Hubbard U, it put 14 formation energies 0.1 eV per atom below their measured enthalpies, and made volumes 5% too small, on average. Its competing phases and elements may have used any of our builds. Put on one zero, their energies agreed within 0.13 meV per atom in nine of ten, but about one magnetic run in fifty ended in another state."}, "notes": ["The hull is built from a list of measured and predicted phases of these elements, in the same method. Most of those were relaxed by a learned potential and then loosely by DFT, which in a few left the potential's cell as it was.", "In our tests the cohesive energies of 22 transition metals missed by 0.4 eV per atom on average, and a compound carries its elements' errors in proportion.", "An organic compound can lie far above the hull and still keep, since its bonds change only over high barriers.", "The groups are judged by their atoms' distances, and leave out bonds to metals.", "A label such as C1 counts that element's sites, in the structure's order.", "The formation energy is relative to fcc Ag, graphite, N₂ molecules and H₂ molecules.", "Our list of phases has no other structure of this formula, so none was compared.", "The gap in r²SCAN+rVV10 is typically 20 to 30% too narrow, by our tests."], "structure": {"cell": {"a": 7.318, "b": 14.762, "c": 5.26}, "sites": [["Ag", "4a", 0.0394, 0.1926, 0], ["C", "4a", 0.1215, 0.4043, 0.1361], ["C", "4a", 0.1453, 0.966, 0.097], ["C", "4a", 0.1934, 0.8772, 0.0333], ["C", "4a", 0.2049, 0.351, 0.3228], ["C", "4a", 0.2171, 0.7319, 0.0305], ["N", "4a", 0.0502, 0.4462, 0.9784], ["N", "4a", 0.109, 0.041, 0.1383], ["N", "4a", 0.1446, 0.801, 0.1664], ["N", "4a", 0.1906, 0.2584, 0.3209], ["N", "4a", 0.21, 0.644, 0.1045], ["H", "4a", 0.1061, 0.624, 0.2192], ["H", "4a", 0.2555, 0.0982, 0.4691]], "relaxed_in": "r²SCAN+rVV10", "before_relaxation": {"source": "a measured one from the Crystallography Open Database", "space_group": "Pna2_1", "cell": {"a": 7.598, "b": 15.108, "c": 5.183}, "sites": [["Ag", "4a", 0.0442, 0.1932, 0], ["C", "4a", 0.123, 0.4042, 0.1329], ["C", "4a", 0.1457, 0.965, 0.0913], ["C", "4a", 0.1915, 0.8767, 0.0298], ["C", "4a", 0.2093, 0.351, 0.3198], ["C", "4a", 0.2152, 0.7359, 0.0285], ["N", "4a", 0.051, 0.4452, 0.9828], ["N", "4a", 0.1125, 0.0379, 0.1292], ["N", "4a", 0.1416, 0.8026, 0.1657], ["N", "4a", 0.1942, 0.2606, 0.3186], ["N", "4a", 0.2074, 0.6489, 0.1068], ["H", "4a", 0.1474, 0.6324, 0.2391], ["H", "4a", 0.2395, 0.1102, 0.5134]]}}, "values": {"formation_energy_eV_per_atom": 0.179, "energy_above_hull_meV_per_atom": 279, "cohesive_energy_eV_per_atom": 5.23, "band_gap_eV": 2.39, "gap_is_direct": true, "least_direct_gap_eV": 2.39, "density_g_per_cm3": 2.81, "volume_Å3_per_atom": 10.93, "magnetic_order": "none", "covalent_groups_of_non_metals_per_formula_unit": {"C5H2N5": 1}, "dimensions_of_bonding": 3, "is_polar": true, "nearest_neighbours_Å": {"N–H": 1.01, "C–N": 1.16, "Ag–N": 2.21}, "neighbours": {"Ag": "4 N (3 at 2.21 to 2.41 and 1 at 2.86 Å) and 4 C at 3.05 to 3.16 Å [1 more N at 3.14 Å]", "C1 and C2": "1 N at 1.16 Å and 1 C at 1.40 Å (N–C–C 177 to 178°)", "C3": "1 N at 1.37 Å and 2 C at 1.39 and 1.40 Å", "C4": "1 N at 1.37 Å, 2 C at 1.39 and 1.40 Å and 2 Ag at 3.05 and 3.13 Å", "C5": "3 N (2 at 1.35 and 1 at 1.36 Å)", "N1": "1 C at 1.16 Å", "N2": "1 C at 1.16 Å and 1 Ag at 2.41 Å (C–N–Ag 152°)", "N3 and N4": "2 C at 1.35 to 1.37 Å (104° apart) and 1 Ag at 2.21 to 2.24 Å", "N5": "2 H at 1.01 Å (114° apart), 1 C at 1.36 Å and 1 Ag at 2.86 Å (C–N–Ag 87°)", "H1 and H2": "1 N at 1.01 Å, facing 1 N at 2.06 to 2.21 Å (N–H···N 158 to 163°)"}, "lowest_mixture_of_other_formulas": [{"formula": "C3H6N6", "space_group": "P2_1/c", "share_of_atoms": 0.385, "formation_energy_eV_per_atom": -0.23}, {"formula": "C", "share_of_atoms": 0.308}, {"formula": "N2", "space_group": "P4_2/mnm", "share_of_atoms": 0.231, "formation_energy_eV_per_atom": -0.047, "structure_is_from": "the Materials Project"}, {"formula": "Ag", "share_of_atoms": 0.077}], "energy_above_that_mixture_meV_per_atom": 279}, "measured": ["Measured at an unlisted temperature: a = 7.598 Å, b = 15.108 Å and c = 5.183 Å (Yang et al., Chemical Communications, 2013; COD 7109044). The relaxed volume is 4.5% smaller. In the measured cell, the relaxed fractional coordinates put every atom but H within 0.08 Å of its measured place, and every H within 0.36 Å. A measured place of H is often rough, above all where it was found with X-rays, which hardly see H and put it too near the atom that it is bonded to. One C atom's nearest N in the measured crystal lies at 1.13 Å, and in the relaxed one those two lie 1.16 Å apart. Either the calculation or the measurement may be at fault, since published coordinates are often much less sure than the cell.", "Measured: volume 11.44 Å³/atom (293 K, diffraction)."], "notes_on_the_results": {"notes": ["DFT reaches this structure both by itself and after a learned potential has taken the relaxation's first steps. No distortion of lower symmetry was looked for, except any that an order of spins or orbitals brings, so the crystal may be unstable against one.", "The relaxed crystal is itself among the listed phases, and the Materials Project or the COD lists a sample in its space group.", "No moments survive from a start with parallel spins.", "The band gap is direct, at the zone-boundary point k = (0, 0.5, 0.5). Here k is in the reciprocal axes of the conventional cell."]}, "run_times": {"relaxation_and_ground_state": ["The learned potential PET-MAD, first guess at the structure, which DFT may not use (52 atoms): 30 s on 4 vCPUs (Intel Xeon).", "r²SCAN+rVV10 single point, 3 runs (52 atoms): from 16 s (16 k-points, spin-polarised) to 22 s (64 k-points) on 16 vCPUs (AMD EPYC), summing to 57 s.", "r²SCAN+rVV10 relaxation, 3 runs (52 atoms): from 14 s (24 k-points, 2 steps) to 29 s (16 k-points, 10 steps) on 16 vCPUs (AMD EPYC), summing to 70 s.", "r²SCAN+rVV10 single point with band energies, 2 runs (52 atoms, 24 k-points): 13 s (bands at 4 k-points) and 35 s (bands at 42 k-points) on 16 vCPUs (AMD EPYC).", "Together these used 49 vCPU-minutes."]}}